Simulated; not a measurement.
{"formula": "Mg6Bi2AsN", "space_group": "Fm-3m", "property": "elastic stiffness", "method": {"name": "r²SCAN, from the stresses under strains of about 1% with the atoms relaxed, at 0 K", "program": "dft", "known_error": "In our tests of r²SCAN on semiconductors and insulators without moments, the bulk modulus was typically 6% from the measured one (167 crystals), and the shear modulus 4%, mostly too high (57)."}, "notes": ["The constants are the independent ones, in Voigt's notation.", "The first three moduli are a polycrystal's, as Hill's means of Reuss's and Voigt's bounds, and they give the sound speeds and the Debye temperature. The hydrostatic bulk modulus is a single crystal's, in the limit of zero pressure. The minimum conductivity is Cahill's estimate of what vibrations alone would carry in the same solid fully disordered, at high temperature, and isn't the crystal's.", "An elastically stable crystal can still have unstable vibrations.", "The values leave out spin–orbit coupling.", "The remaining notes are on the crystal's structure and ground state.", "The ground state's two gaps alone don't show whether spin–orbit coupling has inverted the bands.", "Without spin–orbit coupling, the gap in r²SCAN of a compound of Pb, Bi or Po can be far wider than the real one, as it is in PbTe and Bi₂Te₃.", "With spin–orbit coupling a gap in r²SCAN is usually too narrow, unless the bands are inverted, so it needn't be nearer the real one than the gap without."], "values": {"bulk_modulus_GPa": 62.3, "shear_modulus_GPa": 37.2, "young_modulus_GPa": 93.0, "poisson_ratio": 0.25, "elastically_stable": true, "elastic_constants_GPa": {"C11": 125, "C12": 31.0, "C44": 31.8}, "density_g_per_cm3": 5.27, "hydrostatic_bulk_modulus_GPa": 62.3, "bulk_modulus_bounds_GPa": [62.3, 62.3], "shear_modulus_bounds_GPa": [36.5, 37.9], "universal_anisotropy_index": 0.19, "bulk_over_shear_modulus": 1.68, "young_moduli_along_x_y_z_GPa": [113, 113, 113], "linear_compressibilities_along_x_y_z_per_TPa": [5.35, 5.35, 5.35], "longitudinal_sound_speed_km_per_s": 4.61, "transverse_sound_speed_km_per_s": 2.66, "mean_sound_speed_km_per_s": 2.95, "debye_temperature_K": 320, "minimum_lattice_thermal_conductivity_W_per_m_K": 0.74}, "structure": {"cell": {"a": 9.37}, "sites": [["Mg", "24e", 0.273, 0, 0], ["Bi", "8c", 0.25, 0.25, 0.25], ["As", "4a", 0, 0, 0], ["N", "4b", 0.5, 0.5, 0.5]], "relaxed_in": "r²SCAN", "starting_structure": "a calculated one from the Alexandria database"}, "ground_state": {"method": "r²SCAN", "program": "dft", "energy_above_hull_meV_per_atom": 65, "magnetic_order": "none"}, "run_times": {"this_property": ["r²SCAN relaxation in a fixed cell for the elastic constants, 3 runs (10 atoms, 7×7×7 k-mesh): from 4 s (2 steps) to 26 s (4 steps) on 16 vCPUs, summing to 52 s."]}}